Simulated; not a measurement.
{"material": "NiSi₂ on BP(001)", "family": "semiconductors under one contact", "design": {"semiconductor": "BP", "face": "(001)", "contact": "NiSi2"}, "name": "NiSi₂ on BP(001)", "semiconductor": "BP", "semiconductor_face": "(001)", "contact": "NiSi2", "contact_structure": "fluorite type", "contact_space_group": "Fm-3m", "spin": "none, so any magnetic order is left out", "terminating_element": null, "segregated_element": null, "method": "Periodic cells of alternating semiconductor and contact, each with two interfaces and its own orientation of the contact, which takes the strain. The learned potential PET-MAD chose each cell's endings and arrangement. Our DFT code then relaxed all but the semiconductor's middle in r²SCAN (PAW, 480 eV). A barrier joins r²SCAN's Fermi level to the bulk's HSE06 band edges through the electrostatic potential in that middle, with spin–orbit coupling in the valence edge. It and the interface energy are means of the cell's two interfaces. The interface energy is against the bulk semiconductor and the strained contact, whose strain energy is the learned potential's, at the chemical potentials given, which are in the middle of any range that is left free, and against the pure element for any added atoms. That with no reservoir has each cell at the potentials that favour it least, of those that the two crystals allow. A relaxation has settled once its forces are under 0.12 eV/Å and the next step promises under 0.03 eV, or once they are under 0.35 eV/Å and two steps have gained under 0.03 eV.", "check_against_measurements": {"summary": "The calculated electron barriers were compared with 84 published values, for cleanly laid metals and a few silicides on 16 semiconductors, and their difference between two semiconductors under one contact was 0.42 eV off (root mean square), or 0.38 eV without two partly finished cases. Diamond, SiC, GaN and ZnO were then set aside, as their barriers had been 0.6 to 1.2 eV off in separate checks of changing the contact, and on the other eleven it was 0.30 eV off, against 0.58 eV for predicting none, with barriers that were 0.16 eV too low on average, and nearly 0.4 eV on ZnS, ZnTe and CdTe. The difference between two contacts on one III–V crystal was worse than predicting none, and so was that between two nitrides or other such compounds on Si or Ge. On Ge, counting a later comparison, six of the seven contacts that were calculated under 0.35 eV measure 0.49 to 0.60. The ordered alloys, InAs, GaSb, AlSb, AlP, BP, BAs, BeTe, CdSe, the polar faces of CdS, compound contacts on any of these but Si and Ge, hole barriers, interface energies and the effect of changing the face are unchecked.", "properties": {"electron barrier": {"bar": "missed, with an error in a change of 0.42 eV, against a bar of 0.40 and 1.50 for predicting no change, once two partly finished cases are counted", "least_change_taken_as_resolved": "0.45 eV"}}, "failed": {"a barrier's change between two contacts on one III–V crystal": "an error in a change of 0.22 eV, against a bar of 0.40 and 0.17 for predicting no change", "a barrier's change between two nitrides or other such compounds on Si or Ge": "an error in a change of 0.36 eV, against a bar of 0.40 and 0.26 for predicting no change"}}, "notes": ["every interface is clean and at 0 K; the search lets the outer 3 to 4 Å of each crystal mix, which for a reactive metal can take up most or all of the contact, as that may be only 11 Å thick", "the search is short and can miss the lowest arrangement, and the barriers have no image lowering or band bending", "the k-mesh is shifted to leave out the zone's centre, so states at a band's very edge aren't sampled; a negative barrier means that the Fermi level lies in the band, and its size is rough", "VASP supplied the band edges' small steps from the k-mesh to the true extrema, and the spin–orbit shift"], "caution": "Some of these results are doubtful; see the notes after them.", "electron_barrier_eV": 1.16, "hole_barrier_eV": 0.78, "hse06_band_gap_eV": 1.95, "interface_energy_J_per_m2": 1.2, "interface_energy_with_no_reservoir_J_per_m2": 1.84, "values_are": "means over the cells", "cells_without_a_result": 0, "barrier_standard_error_eV": 0.1, "barrier_standard_error_is": "from the 0.14 eV by which such a contact's cells usually scatter", "chemical_potentials_against_the_elements_eV": {"B": -0.48, "P": -0.48, "Ni": -0.53, "Si": -0.26}, "cells": [{"contact_face": "(111)", "contact_strains_percent": [1.0, -2.8], "area_angstrom2": 61.6, "formula": "B66Ni25P72Si42", "electron_barrier_eV": 1.25, "hole_barrier_eV": 0.7, "interface_energy_J_per_m2": 1.18, "rough_electron_barriers_at_the_semiconductors_upper_and_lower_faces_from_the_field_in_its_middle_eV": [1.05, 1.44], "k_mesh": [4, 4, 1], "largest_force_eV_per_angstrom": 0.11, "relaxation_settled": true, "thickest_mixed_layer_angstrom": 0.0, "contact_atoms": 67, "contact_atoms_over_3.6_angstrom_from_the_semiconductors": 47, "structure_from_the_learned_potential": {"lattice_angstrom": [[-6.409, 0.0, 0.0], [-3.205, -9.614, 0.0], [-0.314, -3.513, 41.517]], "species": ["Ni", "Ni", "Ni", "Ni", "Ni", "Si", "Si", "Si", "Si", "Si", "Si", "Si", "Si", "Si", "Si", "Ni", "Ni", "Ni", "Ni", "Ni", "P", "P", "P", "P", "P", "P", "B", "B", "B", "B", "B", "B", "P", "P", "P", "P", "P", "P", "B", "B", "B", "B", "B", "B", "P", "P", "P", "P", "P", "P", "B", "B", "B", "B", "B", "B", "P", "P", "P", "P", "P", "P", "B", "B", "B", "B", "B", "B", "P", "P", "P", "P", "P", "P", "B", "B", "B", "B", "B", "B", "P", "P", "P", "P", "P", "P", "B", "B", "B", "B", "B", "B", "P", "P", "P", "P", "P", "P", "B", "B", "B", "B", "B", "B", "P", "P", "P", "P", "P", "P", "B", "B", "B", "B", "B", "B", "P", "P", "P", "P", "P", "P", "B", "B", "B", "B", "B", "B", "P", "P", "P", "P", "P", "P", "B", "B", "B", "B", "B", "B", "P", "P", "P", "P", "P", "P", "B", "B", "B", "B", "B", "B", "P", "P", "P", "P", "P", "P", "Si", "Si", "Ni", "Ni", "Ni", "Ni", "Ni", "Si", "Si", "Si", "Si", "Si", "Si", "Si", "Si", "Si", "Si", "Ni", "Ni", "Ni", "Ni", "Ni", "Si", "Si", "Si", "Si", "Si", "Si", "Si", "Si", "Si", "Si", "Ni", "Ni", "Ni", "Ni", "Ni", "Si", "Si", "Si", "Si", "Si", "Si", "Si", "Si", "Si", "Si"], "cartesian_positions_angstrom": [[-4.349, -3.206, -17.507], [-7.474, -5.119, -17.425], [-1.067, -1.286, -17.428], [-4.313, -7.089, -17.401], [-7.518, -8.936, -17.405], [-3.266, -1.295, -16.671], [-3.264, -5.114, -16.669], [-6.46, -3.203, -16.463], [-6.442, -7.043, -16.422], [-3.238, -8.98, -16.422], [-4.363, -3.204, -15.064], [-7.485, -5.127, -15.016], [-1.076, -1.284, -15.016], [-4.258, -7.067, -14.961], [-7.464, -8.958, -14.966], [-3.246, -5.054, -14.523], [-3.245, -1.354, -14.524], [-6.516, -3.207, -14.169], [-6.444, -6.99, -14.131], [-3.239, -9.036, -14.131], [-6.412, -1.41, -12.668], [-6.415, -4.999, -12.667], [-3.194, -0.991, -12.429], [-3.196, -5.416, -12.428], [-3.179, -7.732, -12.313], [-6.384, -8.289, -12.311], [-4.824, -4.922, -11.427], [-4.823, -1.485, -11.428], [-1.569, -1.483, -11.424], [-7.98, -4.922, -11.423], [-7.992, -8.012, -11.213], [-4.787, -8.009, -11.214], [-4.793, -3.203, -10.385], [-1.612, -3.202, -10.38], [-4.85, -0.003, -10.139], [-4.85, -6.405, -10.139], [-1.55, -0.001, -10.137], [-7.961, -6.406, -10.137], [-6.408, -3.204, -9.194], [-3.201, -3.204, -9.184], [-3.201, -0.008, -9.055], [-3.201, -6.4, -9.055], [-6.405, -6.403, -8.991], [-6.405, -0.003, -8.991], [-3.203, -1.631, -7.971], [-3.203, -4.777, -7.971], [-6.406, -1.64, -7.956], [-6.406, -4.767, -7.955], [-3.203, -8.0, -7.904], [-6.408, -8.021, -7.904], [-1.602, -1.627, -6.821], [-4.802, -1.625, -6.818], [-1.603, -4.781, -6.82], [-4.802, -4.782, -6.818], [-8.01, -8.01, -6.779], [-4.805, -8.011, -6.779], [-1.605, -3.204, -5.665], [-4.804, -9.628, -5.675], [-4.802, -3.204, -5.664], [-8.012, -9.626, -5.674], [-8.009, -6.394, -5.674], [-4.808, -6.395, -5.674], [-6.408, -6.402, -4.536], [-6.408, -3.204, -4.534], [-3.204, -6.403, -4.538], [-3.203, -3.204, -4.529], [-6.408, -9.619, -4.537], [-3.204, -9.62, -4.536], [-6.409, -4.807, -3.399], [-6.409, -1.602, -3.399], [-3.205, -4.807, -3.399], [-3.205, -1.602, -3.399], [-6.409, -8.012, -3.399], [-3.205, -8.012, -3.399], [-4.807, -8.012, -2.266], [-4.807, -4.807, -2.266], [-8.012, -8.012, -2.266], [-1.602, -4.807, -2.266], [-1.602, -1.602, -2.266], [-4.807, -1.602, -2.266], [-4.807, -6.409, -1.133], [-4.807, -3.205, -1.133], [-8.012, -6.409, -1.133], [-1.602, -3.205, -1.133], [-1.602, 0.0, -1.133], [-4.807, 0.0, -1.133], [0.0, 0.0, 0.0], [-3.205, -6.409, 0.0], [-3.205, 0.0, 0.0], [-6.409, -6.409, 0.0], [-6.409, -3.205, 0.0], [-3.205, -3.205, 0.0], [-3.205, -8.012, 1.133], [-3.205, -4.807, 1.133], [-6.409, -8.012, 1.133], [-6.409, -4.807, 1.133], [-6.409, -1.602, 1.133], [-3.205, -1.602, 1.133], [-4.807, -1.602, 2.266], [-8.012, -8.012, 2.266], [-1.602, -1.602, 2.266], [-4.807, -8.012, 2.266], [-4.807, -4.807, 2.266], [-1.602, -4.807, 2.266], [-8.012, -9.614, 3.399], [-8.012, -6.409, 3.399], [-4.807, -9.614, 3.399], [-4.807, -6.409, 3.399], [-4.807, -3.205, 3.399], [-1.602, -3.205, 3.399], [-3.204, -3.206, 4.536], [-3.205, 0.004, 4.534], [-6.41, -3.206, 4.535], [-0.0, -0.006, 4.536], [-3.204, -6.413, 4.535], [-6.41, -6.404, 4.538], [-3.204, -1.599, 5.665], [-6.411, -8.005, 5.669], [-6.411, -1.61, 5.673], [-3.205, -8.018, 5.669], [-3.202, -4.812, 5.67], [-6.412, -4.802, 5.679], [-4.808, -8.016, 6.8], [-4.802, -1.6, 6.8], [-4.802, -4.807, 6.803], [-8.013, -8.007, 6.805], [-1.609, -1.609, 6.806], [-1.608, -4.808, 6.821], [-4.811, -6.415, 7.93], [-4.781, -3.2, 7.934], [-1.61, -0.01, 7.933], [-8.007, -9.608, 7.933], [-8.026, -6.415, 7.961], [-1.62, -3.203, 7.961], [-6.385, -3.193, 9.021], [-3.207, -9.571, 9.048], [-6.399, -6.459, 9.068], [-3.206, -0.048, 9.079], [-3.238, -6.377, 9.095], [-3.22, -3.197, 9.152], [-6.39, -4.814, 10.115], [-6.366, -1.572, 10.122], [-6.405, -8.108, 10.216], [-3.251, -7.957, 10.218], [-3.256, -4.803, 10.31], [-3.207, -1.594, 10.326], [-7.952, -4.809, 11.27], [-8.039, -8.037, 11.283], [-1.482, -1.573, 11.294], [-4.884, -1.568, 11.429], [-4.926, -4.813, 11.434], [-4.835, -8.052, 11.436], [-7.616, -6.423, 12.288], [-1.18, -3.206, 12.296], [-8.421, -9.522, 12.541], [-1.126, -0.079, 12.551], [-5.267, -3.176, 12.557], [-5.272, -6.453, 12.558], [-2.329, -2.907, 14.204], [-2.328, -6.658, 14.21], [-4.584, -2.996, 14.675], [-4.581, -6.597, 14.681], [-7.874, -8.76, 14.698], [-1.452, -0.818, 14.718], [-7.697, -4.784, 15.077], [-3.612, -0.984, 15.425], [-3.615, -8.596, 15.46], [-3.517, -4.788, 15.51], [-6.681, -2.752, 15.513], [-6.681, -6.813, 15.517], [-7.774, -8.675, 16.962], [-4.558, -2.868, 16.973], [-1.375, -0.907, 16.972], [-4.556, -6.711, 16.983], [-7.724, -4.789, 17.216], [-3.51, -4.79, 17.874], [-6.7, -2.815, 17.889], [-3.514, -0.969, 17.85], [-3.504, -8.614, 17.857], [-6.697, -6.763, 17.89], [-5.666, -0.913, 18.652], [-5.665, -8.674, 18.638], [-2.46, -6.717, 18.651], [-5.66, -4.785, 18.655], [-2.464, -2.864, 18.651], [-3.499, -4.793, 20.194], [-6.705, -2.846, 20.195], [-3.509, -0.955, 20.175], [-3.501, -8.635, 20.177], [-6.698, -6.733, 20.192], [-2.452, -6.715, 20.987], [-5.663, -4.779, 20.965], [-2.463, -2.873, 20.985], [-5.662, -0.931, 20.996], [-5.654, -8.664, 20.969], [-4.618, -2.856, 21.802], [-1.41, -0.962, 21.804], [-7.809, -8.64, 21.786], [-4.626, -6.72, 21.747], [-7.813, -4.788, 21.782], [-2.447, -6.717, 23.334], [-5.657, -4.765, 23.304], [-2.45, -2.887, 23.343], [-5.654, -0.93, 23.348], [-5.655, -8.674, 23.308]]}, "structure_relaxed_in_r2scan": {"lattice_angstrom": [[-6.409, 0.0, 0.0], [-3.205, -9.614, 0.0], [-0.367, -3.493, 41.466]], "species": ["Ni", "Ni", "Ni", "Ni", "Ni", "Si", "Si", "Si", "Si", "Si", "Si", "Si", "Si", "Si", "Si", "Ni", "Ni", "Ni", "Ni", "Ni", "P", "P", "P", "P", "P", "P", "B", "B", "B", "B", "B", "B", "P", "P", "P", "P", "P", "P", "B", "B", "B", "B", "B", "B", "P", "P", "P", "P", "P", "P", "B", "B", "B", "B", "B", "B", "P", "P", "P", "P", "P", "P", "B", "B", "B", "B", "B", "B", "P", "P", "P", "P", "P", "P", "B", "B", "B", "B", "B", "B", "P", "P", "P", "P", "P", "P", "B", "B", "B", "B", "B", "B", "P", "P", "P", "P", "P", "P", "B", "B", "B", "B", "B", "B", "P", "P", "P", "P", "P", "P", "B", "B", "B", "B", "B", "B", "P", "P", "P", "P", "P", "P", "B", "B", "B", "B", "B", "B", "P", "P", "P", "P", "P", "P", "B", "B", "B", "B", "B", "B", "P", "P", "P", "P", "P", "P", "B", "B", "B", "B", "B", "B", "P", "P", "P", "P", "P", "P", "Si", "Si", "Ni", "Ni", "Ni", "Ni", "Ni", "Si", "Si", "Si", "Si", "Si", "Si", "Si", "Si", "Si", "Si", "Ni", "Ni", "Ni", "Ni", "Ni", "Si", "Si", "Si", "Si", "Si", "Si", "Si", "Si", "Si", "Si", "Ni", "Ni", "Ni", "Ni", "Ni", "Si", "Si", "Si", "Si", "Si", "Si", "Si", "Si", "Si", "Si"], "cartesian_positions_angstrom": [[-4.363, -3.206, -17.505], [-7.483, -5.128, -17.399], [-1.067, -1.278, -17.408], [-4.328, -7.094, -17.372], [-7.528, -8.94, -17.38], [-3.269, -1.307, -16.676], [-3.275, -5.114, -16.672], [-6.477, -3.204, -16.459], [-6.461, -7.05, -16.407], [-3.251, -8.976, -16.412], [-4.432, -3.208, -15.085], [-7.495, -5.118, -15.0], [-1.084, -1.278, -15.004], [-4.302, -7.038, -14.952], [-7.495, -8.993, -14.96], [-3.263, -5.021, -14.515], [-3.258, -1.396, -14.518], [-6.548, -3.197, -14.14], [-6.488, -6.992, -14.118], [-3.273, -9.021, -14.124], [-6.41, -1.39, -12.665], [-6.414, -5.014, -12.666], [-3.187, -1.019, -12.418], [-3.189, -5.391, -12.416], [-3.178, -7.733, -12.318], [-6.384, -8.289, -12.317], [-4.824, -4.916, -11.438], [-4.822, -1.493, -11.437], [-1.56, -1.495, -11.427], [-7.971, -4.913, -11.427], [-7.985, -8.011, -11.23], [-4.781, -8.008, -11.231], [-4.797, -3.204, -10.385], [-1.607, -3.204, -10.376], [-4.846, -0.001, -10.153], [-4.847, -6.406, -10.152], [-1.548, 0.003, -10.15], [-7.958, -6.409, -10.148], [-6.405, -3.203, -9.197], [-3.202, -3.202, -9.189], [-3.199, -0.004, -9.064], [-3.199, -6.403, -9.062], [-6.402, -6.408, -9.002], [-6.401, -0.0, -9.003], [-3.201, -1.622, -7.981], [-3.201, -4.783, -7.982], [-6.404, -1.636, -7.962], [-6.404, -4.77, -7.963], [-3.2, -7.998, -7.913], [-6.404, -8.024, -7.913], [-1.603, -1.627, -6.823], [-4.799, -1.624, -6.822], [-1.603, -4.783, -6.825], [-4.799, -4.786, -6.823], [-8.007, -8.011, -6.786], [-4.803, -8.012, -6.786], [-1.607, -3.206, -5.669], [-4.804, -9.627, -5.677], [-4.801, -3.206, -5.669], [-8.009, -9.625, -5.676], [-8.008, -6.395, -5.678], [-4.804, -6.398, -5.676], [-6.407, -6.402, -4.535], [-6.41, -3.205, -4.535], [-3.202, -6.402, -4.535], [-3.205, -3.205, -4.528], [-6.407, -9.621, -4.536], [-3.202, -9.622, -4.535], [-6.409, -4.807, -3.399], [-6.409, -1.602, -3.399], [-3.205, -4.807, -3.399], [-3.205, -1.602, -3.399], [-6.409, -8.012, -3.399], [-3.205, -8.012, -3.399], [-4.807, -8.012, -2.266], [-4.807, -4.807, -2.266], [-8.012, -8.012, -2.266], [-1.602, -4.807, -2.266], [-1.602, -1.602, -2.266], [-4.807, -1.602, -2.266], [-4.807, -6.409, -1.133], [-4.807, -3.205, -1.133], [-8.012, -6.409, -1.133], [-1.602, -3.205, -1.133], [-1.602, 0.0, -1.133], [-4.807, 0.0, -1.133], [0.0, 0.0, 0.0], [-3.205, -6.409, 0.0], [-3.205, 0.0, 0.0], [-6.409, -6.409, 0.0], [-6.409, -3.205, 0.0], [-3.205, -3.205, 0.0], [-3.205, -8.012, 1.133], [-3.205, -4.807, 1.133], [-6.409, -8.012, 1.133], [-6.409, -4.807, 1.133], [-6.409, -1.602, 1.133], [-3.205, -1.602, 1.133], [-4.807, -1.602, 2.266], [-8.012, -8.012, 2.266], [-1.602, -1.602, 2.266], [-4.807, -8.012, 2.266], [-4.807, -4.807, 2.266], [-1.602, -4.807, 2.266], [-8.012, -9.614, 3.399], [-8.012, -6.409, 3.399], [-4.807, -9.614, 3.399], [-4.807, -6.409, 3.399], [-4.807, -3.205, 3.399], [-1.602, -3.205, 3.399], [-3.204, -3.204, 4.539], [-3.205, 0.005, 4.536], [-6.41, -3.211, 4.537], [-0.0, -0.003, 4.539], [-3.203, -6.412, 4.537], [-6.41, -6.409, 4.538], [-3.204, -1.596, 5.669], [-6.413, -8.005, 5.674], [-6.411, -1.613, 5.67], [-3.206, -8.017, 5.672], [-3.201, -4.811, 5.671], [-6.409, -4.806, 5.678], [-4.81, -8.018, 6.805], [-4.804, -1.599, 6.803], [-4.798, -4.804, 6.805], [-8.014, -8.007, 6.812], [-1.607, -1.614, 6.809], [-1.606, -4.809, 6.824], [-4.808, -6.412, 7.928], [-4.781, -3.199, 7.935], [-1.611, -0.014, 7.934], [-8.009, -9.608, 7.936], [-8.021, -6.412, 7.963], [-1.616, -3.206, 7.965], [-6.38, -3.197, 9.03], [-3.209, -9.574, 9.055], [-6.392, -6.455, 9.07], [-3.207, -0.044, 9.082], [-3.238, -6.377, 9.098], [-3.22, -3.198, 9.154], [-6.384, -4.816, 10.123], [-6.364, -1.57, 10.127], [-6.404, -8.103, 10.211], [-3.246, -7.958, 10.219], [-3.251, -4.804, 10.304], [-3.203, -1.594, 10.313], [-7.946, -4.804, 11.275], [-8.032, -8.034, 11.287], [-1.481, -1.571, 11.294], [-4.88, -1.567, 11.43], [-4.925, -4.816, 11.444], [-4.835, -8.062, 11.437], [-7.634, -6.419, 12.291], [-1.194, -3.196, 12.296], [-8.4, -9.521, 12.54], [-1.128, -0.078, 12.557], [-5.262, -3.172, 12.549], [-5.267, -6.463, 12.551], [-2.32, -2.897, 14.231], [-2.315, -6.68, 14.243], [-4.567, -2.976, 14.668], [-4.558, -6.648, 14.673], [-7.852, -8.754, 14.716], [-1.446, -0.828, 14.741], [-7.695, -4.786, 15.05], [-3.593, -0.964, 15.468], [-3.575, -8.631, 15.51], [-3.52, -4.799, 15.471], [-6.656, -2.754, 15.545], [-6.657, -6.824, 15.549], [-7.758, -8.691, 16.98], [-4.541, -2.871, 16.969], [-1.363, -0.906, 16.993], [-4.535, -6.724, 16.983], [-7.685, -4.793, 17.195], [-3.474, -4.8, 17.835], [-6.684, -2.814, 17.894], [-3.502, -0.985, 17.871], [-3.484, -8.612, 17.875], [-6.677, -6.765, 17.901], [-5.654, -0.911, 18.667], [-5.65, -8.682, 18.63], [-2.436, -6.718, 18.646], [-5.636, -4.782, 18.639], [-2.444, -2.872, 18.646], [-3.511, -4.794, 20.171], [-6.723, -2.837, 20.196], [-3.532, -0.962, 20.184], [-3.515, -8.63, 20.183], [-6.708, -6.73, 20.196], [-2.462, -6.704, 20.98], [-5.67, -4.766, 20.938], [-2.48, -2.884, 20.975], [-5.684, -0.923, 21.004], [-5.67, -8.674, 20.956], [-4.638, -2.843, 21.793], [-1.432, -0.966, 21.795], [-7.82, -8.63, 21.771], [-4.647, -6.717, 21.715], [-7.82, -4.782, 21.766], [-2.506, -6.701, 23.325], [-5.716, -4.747, 23.284], [-2.514, -2.87, 23.34], [-5.722, -0.921, 23.351], [-5.719, -8.66, 23.302]]}}, {"contact_face": "(110)", "contact_strains_percent": [3.1, -2.8], "area_angstrom2": 61.6, "formula": "B60Ni22P66Si37", "electron_barrier_eV": 1.08, "hole_barrier_eV": 0.87, "interface_energy_J_per_m2": 1.22, "k_mesh": [4, 4, 1], "largest_force_eV_per_angstrom": 0.101, "relaxation_settled": true, "thickest_mixed_layer_angstrom": 0.0, "contact_atoms": 59, "contact_atoms_over_3.6_angstrom_from_the_semiconductors": 40, "structure_from_the_learned_potential": {"lattice_angstrom": [[6.409, 0.0, 0.0], [0.0, 9.614, 0.0], [-3.068, 4.778, 37.462]], "species": ["Ni", "Ni", "Si", "Si", "Ni", "Si", "Si", "Si", "Si", "Ni", "Ni", "Ni", "Si", "Si", "Si", "P", "P", "P", "P", "P", "P", "B", "B", "B", "B", "B", "B", "P", "P", "P", "P", "P", "P", "B", "B", "B", "B", "B", "B", "P", "P", "P", "P", "P", "P", "B", "B", "B", "B", "B", "B", "P", "P", "P", "P", "P", "P", "B", "B", "B", "B", "B", "B", "P", "P", "P", "P", "P", "P", "B", "B", "B", "B", "B", "B", "P", "P", "P", "P", "P", "P", "B", "B", "B", "B", "B", "B", "P", "P", "P", "P", "P", "P", "B", "B", "B", "B", "B", "B", "P", "P", "P", "P", "P", "P", "B", "B", "B", "B", "B", "B", "P", "P", "P", "P", "P", "P", "B", "B", "B", "B", "B", "B", "P", "P", "P", "P", "P", "P", "B", "B", "B", "B", "B", "B", "P", "P", "P", "P", "P", "P", "Si", "Ni", "Ni", "Si", "Ni", "Si", "Ni", "Si", "Si", "Si", "Si", "Si", "Si", "Ni", "Ni", "Si", "Ni", "Si", "Si", "Si", "Si", "Si", "Si", "Ni", "Ni", "Ni", "Si", "Si", "Si", "Si", "Si", "Si", "Ni", "Ni", "Ni", "Si", "Si", "Si", "Si", "Si", "Si", "Ni", "Ni", "Ni"], "cartesian_positions_angstrom": [[3.274, 6.285, -16.012], [1.152, 9.468, -15.966], [3.274, 8.573, -15.935], [3.339, 3.943, -15.942], [5.505, 3.009, -15.846], [5.469, 5.364, -15.896], [1.417, 2.172, -15.825], [1.084, 7.04, -15.783], [5.094, 0.668, -15.516], [2.889, 0.246, -14.105], [6.123, 6.418, -14.066], [2.701, 2.961, -14.062], [0.316, 3.264, -13.912], [0.42, 9.571, -13.868], [3.802, 6.41, -13.855], [3.203, 8.202, -12.58], [3.197, 4.615, -12.576], [6.406, 4.938, -12.496], [6.405, 7.889, -12.504], [3.15, 1.595, -12.442], [0.028, 1.618, -12.419], [4.788, 4.749, -11.382], [1.624, 7.995, -11.38], [1.625, 4.834, -11.376], [4.792, 8.072, -11.381], [4.787, 1.597, -11.354], [1.603, 1.605, -11.264], [4.784, 6.41, -10.268], [1.636, 6.414, -10.227], [4.813, 3.198, -10.204], [4.811, 9.619, -10.2], [1.597, 9.591, -10.194], [1.602, 3.232, -10.193], [6.406, 6.411, -9.118], [3.216, 6.411, -9.08], [3.206, 9.608, -9.069], [3.21, 3.213, -9.067], [6.409, 3.21, -9.065], [6.407, 9.608, -9.063], [6.406, 4.818, -7.95], [6.405, 8.001, -7.948], [3.211, 8.007, -7.939], [3.212, 4.814, -7.939], [3.203, 1.603, -7.939], [0.006, 1.603, -7.937], [1.603, 4.814, -6.811], [1.602, 8.006, -6.81], [4.809, 1.603, -6.806], [4.809, 8.007, -6.803], [4.811, 4.814, -6.804], [1.604, 1.603, -6.801], [1.603, 3.208, -5.673], [1.603, 6.409, -5.668], [1.602, -0.002, -5.673], [4.809, 3.206, -5.672], [4.808, 6.41, -5.666], [4.809, -0.0, -5.672], [3.205, -0.001, -4.536], [3.205, 3.207, -4.536], [3.206, 6.41, -4.533], [6.41, -0.0, -4.535], [6.41, 3.206, -4.536], [6.41, 6.409, -4.533], [3.205, 1.602, -3.399], [3.205, 4.807, -3.399], [3.205, 8.012, -3.399], [6.409, 1.602, -3.399], [6.409, 4.807, -3.399], [6.409, 8.012, -3.399], [4.807, 8.012, -2.266], [4.807, 1.602, -2.266], [4.807, 4.807, -2.266], [1.602, 8.012, -2.266], [1.602, 1.602, -2.266], [1.602, 4.807, -2.266], [4.807, 9.614, -1.133], [4.807, 3.205, -1.133], [4.807, 6.409, -1.133], [1.602, 9.614, -1.133], [1.602, 3.205, -1.133], [1.602, 6.409, -1.133], [0.0, 6.409, 0.0], [0.0, 0.0, 0.0], [0.0, 3.205, 0.0], [3.205, 6.409, 0.0], [3.205, 0.0, 0.0], [3.205, 3.205, 0.0], [0.0, 8.012, 1.133], [0.0, 1.602, 1.133], [0.0, 4.807, 1.133], [3.205, 8.012, 1.133], [3.205, 1.602, 1.133], [3.205, 4.807, 1.133], [1.602, 4.807, 2.266], [1.602, 8.012, 2.266], [1.602, 1.602, 2.266], [4.807, 4.807, 2.266], [4.807, 8.012, 2.266], [4.807, 1.602, 2.266], [1.602, 6.409, 3.399], [1.602, 0.0, 3.399], [1.602, 3.205, 3.399], [4.807, 6.409, 3.399], [4.807, 0.0, 3.399], [4.807, 3.205, 3.399], [3.212, 3.205, 4.531], [3.199, 6.405, 4.532], [3.206, -0.001, 4.535], [-0.008, 3.21, 4.535], [0.007, 6.406, 4.534], [-0.001, 0.002, 4.541], [3.206, 4.802, 5.668], [3.205, 8.005, 5.665], [3.205, 1.606, 5.666], [-0.0, 4.808, 5.678], [0.002, 8.003, 5.669], [-0.009, 1.614, 5.674], [1.602, 1.636, 6.789], [4.806, 7.974, 6.795], [1.61, 4.774, 6.806], [4.801, 4.838, 6.81], [1.607, 8.016, 6.806], [4.796, 1.598, 6.82], [1.608, 6.372, 7.897], [4.796, 3.247, 7.915], [1.599, 0.064, 7.906], [4.801, 9.544, 7.92], [1.611, 3.183, 8.011], [4.791, 6.423, 8.02], [3.195, 0.015, 9.035], [0.004, 9.61, 9.043], [0.067, 6.378, 9.066], [6.348, 3.192, 9.087], [3.267, 3.245, 9.133], [3.123, 6.391, 9.144], [2.676, 8.057, 10.15], [3.637, 1.598, 10.16], [0.338, 7.998, 10.158], [5.993, 1.558, 10.17], [0.06, 4.769, 10.234], [3.097, 4.823, 10.367], [4.89, 5.322, 11.743], [1.46, 4.553, 11.926], [5.618, 7.62, 12.056], [1.066, 2.113, 12.083], [3.13, 1.307, 12.184], [3.58, 8.666, 12.178], [5.467, 0.587, 12.265], [1.228, 6.769, 12.367], [4.47, 2.161, 13.792], [0.302, 3.779, 13.838], [0.158, 8.733, 13.842], [2.427, 5.28, 13.927], [4.557, 6.903, 13.917], [4.585, 4.551, 13.915], [2.399, 7.771, 14.007], [2.337, 0.532, 14.054], [0.242, 1.444, 14.15], [1.332, 2.234, 15.902], [3.458, 8.617, 15.875], [5.614, 5.398, 15.806], [3.531, 3.7, 15.791], [5.593, 0.535, 15.896], [1.352, 6.93, 15.862], [3.465, 1.36, 15.916], [5.612, 7.787, 15.837], [1.372, 4.575, 15.878], [4.533, 2.215, 17.766], [0.267, 8.626, 17.738], [2.412, 5.42, 17.783], [0.304, 3.746, 17.77], [2.401, 0.517, 17.775], [4.569, 6.932, 17.736], [0.267, 1.379, 17.788], [2.414, 7.774, 17.789], [4.558, 4.565, 17.731], [1.331, 2.227, 19.665], [3.472, 8.596, 19.717], [5.603, 5.405, 19.645], [3.492, 3.713, 19.686], [5.593, 0.536, 19.66], [1.39, 6.951, 19.753], [3.458, 1.35, 19.615], [5.638, 7.784, 19.606], [1.366, 4.593, 19.675]]}, "structure_relaxed_in_r2scan": {"lattice_angstrom": [[6.409, 0.0, 0.0], [0.0, 9.614, 0.0], [-3.063, 4.781, 37.435]], "species": ["Ni", "Ni", "Si", "Si", "Ni", "Si", "Si", "Si", "Si", "Ni", "Ni", "Ni", "Si", "Si", "Si", "P", "P", "P", "P", "P", "P", "B", "B", "B", "B", "B", "B", "P", "P", "P", "P", "P", "P", "B", "B", "B", "B", "B", "B", "P", "P", "P", "P", "P", "P", "B", "B", "B", "B", "B", "B", "P", "P", "P", "P", "P", "P", "B", "B", "B", "B", "B", "B", "P", "P", "P", "P", "P", "P", "B", "B", "B", "B", "B", "B", "P", "P", "P", "P", "P", "P", "B", "B", "B", "B", "B", "B", "P", "P", "P", "P", "P", "P", "B", "B", "B", "B", "B", "B", "P", "P", "P", "P", "P", "P", "B", "B", "B", "B", "B", "B", "P", "P", "P", "P", "P", "P", "B", "B", "B", "B", "B", "B", "P", "P", "P", "P", "P", "P", "B", "B", "B", "B", "B", "B", "P", "P", "P", "P", "P", "P", "Si", "Ni", "Ni", "Si", "Ni", "Si", "Ni", "Si", "Si", "Si", "Si", "Si", "Si", "Ni", "Ni", "Si", "Ni", "Si", "Si", "Si", "Si", "Si", "Si", "Ni", "Ni", "Ni", "Si", "Si", "Si", "Si", "Si", "Si", "Ni", "Ni", "Ni", "Si", "Si", "Si", "Si", "Si", "Si", "Ni", "Ni", "Ni"], "cartesian_positions_angstrom": [[3.289, 6.3, -16.017], [1.137, 9.466, -15.98], [3.267, 8.577, -15.952], [3.34, 3.964, -15.938], [5.5, 3.0, -15.823], [5.466, 5.355, -15.87], [1.405, 2.174, -15.838], [1.095, 7.053, -15.794], [5.075, 0.678, -15.507], [2.92, 0.233, -14.093], [6.114, 6.425, -14.023], [2.71, 2.949, -14.062], [0.333, 3.272, -13.926], [0.452, 9.571, -13.878], [3.764, 6.371, -13.865], [3.226, 8.194, -12.577], [3.165, 4.609, -12.567], [6.36, 4.92, -12.486], [6.437, 7.914, -12.481], [3.159, 1.582, -12.426], [0.033, 1.62, -12.432], [4.758, 4.735, -11.379], [1.645, 8.008, -11.377], [1.594, 4.842, -11.39], [4.804, 8.062, -11.387], [4.791, 1.594, -11.357], [1.608, 1.607, -11.271], [4.778, 6.407, -10.27], [1.634, 6.414, -10.233], [4.808, 3.192, -10.202], [4.819, 9.614, -10.208], [1.6, 9.594, -10.196], [1.59, 3.23, -10.203], [6.404, 6.41, -9.124], [3.214, 6.409, -9.084], [3.209, 9.612, -9.074], [3.201, 3.212, -9.074], [6.406, 3.21, -9.066], [6.41, 9.605, -9.066], [6.403, 4.82, -7.954], [6.403, 7.999, -7.952], [3.21, 8.009, -7.944], [3.213, 4.812, -7.943], [3.2, 1.604, -7.942], [0.004, 1.6, -7.94], [1.602, 4.812, -6.814], [1.6, 8.005, -6.813], [4.807, 1.603, -6.808], [4.808, 8.006, -6.804], [4.809, 4.814, -6.804], [1.601, 1.601, -6.803], [1.603, 3.206, -5.673], [1.602, 6.409, -5.671], [1.601, -0.003, -5.673], [4.809, 3.206, -5.673], [4.808, 6.408, -5.666], [4.805, -0.001, -5.672], [3.203, -0.002, -4.534], [3.206, 3.207, -4.535], [3.204, 6.409, -4.533], [6.408, -0.001, -4.535], [6.41, 3.205, -4.535], [6.41, 6.41, -4.532], [3.205, 1.602, -3.399], [3.205, 4.807, -3.399], [3.205, 8.012, -3.399], [6.409, 1.602, -3.399], [6.409, 4.807, -3.399], [6.409, 8.012, -3.399], [4.807, 8.012, -2.266], [4.807, 1.602, -2.266], [4.807, 4.807, -2.266], [1.602, 8.012, -2.266], [1.602, 1.602, -2.266], [1.602, 4.807, -2.266], [4.807, 9.614, -1.133], [4.807, 3.205, -1.133], [4.807, 6.409, -1.133], [1.602, 9.614, -1.133], [1.602, 3.205, -1.133], [1.602, 6.409, -1.133], [0.0, 6.409, 0.0], [0.0, 0.0, 0.0], [0.0, 3.205, 0.0], [3.205, 6.409, 0.0], [3.205, 0.0, 0.0], [3.205, 3.205, 0.0], [0.0, 8.012, 1.133], [0.0, 1.602, 1.133], [0.0, 4.807, 1.133], [3.205, 8.012, 1.133], [3.205, 1.602, 1.133], [3.205, 4.807, 1.133], [1.602, 4.807, 2.266], [1.602, 8.012, 2.266], [1.602, 1.602, 2.266], [4.807, 4.807, 2.266], [4.807, 8.012, 2.266], [4.807, 1.602, 2.266], [1.602, 6.409, 3.399], [1.602, 0.0, 3.399], [1.602, 3.205, 3.399], [4.807, 6.409, 3.399], [4.807, 0.0, 3.399], [4.807, 3.205, 3.399], [3.212, 3.206, 4.534], [3.197, 6.404, 4.533], [3.205, -0.003, 4.54], [-0.01, 3.208, 4.538], [0.007, 6.408, 4.535], [-0.003, -0.0, 4.543], [3.203, 4.804, 5.673], [3.2, 8.0, 5.67], [3.204, 1.608, 5.67], [-0.003, 4.81, 5.679], [0.002, 8.001, 5.674], [-0.015, 1.613, 5.677], [1.597, 1.639, 6.791], [4.803, 7.972, 6.799], [1.607, 4.776, 6.814], [4.798, 4.837, 6.817], [1.603, 8.018, 6.812], [4.792, 1.6, 6.826], [1.606, 6.377, 7.907], [4.798, 3.249, 7.924], [1.588, 0.065, 7.904], [4.792, 9.544, 7.91], [1.604, 3.188, 8.011], [4.787, 6.415, 8.019], [3.185, 0.014, 9.035], [-0.013, 9.609, 9.028], [0.061, 6.379, 9.075], [6.35, 3.197, 9.109], [3.254, 3.246, 9.128], [3.123, 6.391, 9.156], [2.68, 8.054, 10.158], [3.633, 1.599, 10.113], [0.306, 8.006, 10.134], [5.963, 1.549, 10.155], [0.075, 4.785, 10.26], [3.105, 4.817, 10.37], [4.889, 5.328, 11.768], [1.486, 4.539, 11.944], [5.651, 7.644, 12.078], [1.074, 2.108, 12.122], [3.169, 1.323, 12.184], [3.594, 8.681, 12.186], [5.54, 0.629, 12.259], [1.242, 6.749, 12.39], [4.511, 2.184, 13.822], [0.328, 3.765, 13.876], [0.184, 8.732, 13.884], [2.46, 5.285, 13.957], [4.585, 6.884, 13.922], [4.604, 4.546, 13.943], [2.424, 7.746, 14.022], [2.362, 0.49, 14.054], [0.272, 1.434, 14.192], [1.366, 2.261, 15.916], [3.478, 8.632, 15.884], [5.639, 5.412, 15.817], [3.541, 3.686, 15.814], [5.596, 0.491, 15.912], [1.353, 6.911, 15.876], [3.478, 1.352, 15.91], [5.619, 7.771, 15.859], [1.386, 4.578, 15.899], [4.546, 2.224, 17.754], [0.285, 8.645, 17.739], [2.428, 5.437, 17.781], [0.307, 3.72, 17.767], [2.401, 0.496, 17.766], [4.569, 6.913, 17.74], [0.273, 1.374, 17.782], [2.423, 7.775, 17.773], [4.57, 4.562, 17.722], [1.349, 2.248, 19.634], [3.477, 8.601, 19.693], [5.604, 5.431, 19.621], [3.496, 3.697, 19.649], [5.585, 0.534, 19.648], [1.392, 6.939, 19.722], [3.457, 1.341, 19.606], [5.644, 7.803, 19.604], [1.372, 4.6, 19.663]]}}], "notes_on_the_results": {"notes": ["in cells 1 and 2 the two interfaces together are rich in the semiconductor's anions, as the search could choose among a face's endings and add atoms; a real contact with fewer to draw on could have another barrier", "the search could add or remove atoms at the chemical potentials given, as if from a reservoir, and the interface energy includes what that gained; had the two crystals been their only source, with pure elements left over, the same cells would give 1.84 J/m², or less if those elements reacted in turn"]}, "run_times": ["structure search with the learned potential PET-MAD, 3 runs (147 to 205 atoms): 1,199 to 1,358 s each on 16 vCPUs (AMD EPYC).", "r²SCAN relaxation in our DFT code, 2 runs (185 to 205 atoms): 89 to 261 s each on 16 vCPUs (AMD EPYC).", "r²SCAN single point in our DFT code (205 atoms): 1,867 s on 16 vCPUs (AMD EPYC).", "r²SCAN single point in our DFT code (185 atoms): 261 s on 16 vCPUs (AMD EPYC)."]}